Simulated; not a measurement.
{"formula": "La8GaBi5", "space_group": "I-4", "property": "plasma frequency and Fermi velocity", "method": {"name": "r²SCAN+rVV10", "program": "The DFT code and BoltzTraP2 26.3.1", "known_error": "In our tests on 28 metals, its plasma frequencies missed the measured ones by 13% in the median and were mostly too high, most of all in the magnets Fe and FeSn, at 1.7 and 2.6 times the measured."}, "notes": ["BoltzTraP2 interpolated the bands from 537 irreducible k-points. The sums over the Fermi surface are at 300 K, without spin–orbit coupling. The plasma frequency is Drude's, unscreened. All electrons are taken to have one mean free path λ, which isn't calculated. Correlations that make electrons heavier are left out.", "These are the figures of the magnetic order that is given, and can change much with that order."], "caution": "The crystal's structure or ground state is in some doubt; see the notes after the results.", "structure": {"cell": {"a": 9.748, "c": 9.875}, "sites": [["La", "8g", 0.0699, 0.1773, 0.2974], ["La", "8g", 0.0708, 0.3052, 0.9483], ["Ga", "2a", 0, 0, 0], ["Bi", "2c", 0, 0.5, 0.25], ["Bi", "8g", 0.1193, 0.2518, 0.6221]], "relaxed_in": "r²SCAN+rVV10", "starting_structure": "a calculated one from the Alexandria database"}, "values": {"plasma_frequency_eV": 1.34, "rms_fermi_velocity_1e5_m_per_s": 1.8, "resistivity_times_mean_free_path_1e-16_ohm_m2": 54.6, "lowest_plasma_frequency_eV": 1.17, "highest_plasma_frequency_eV": 1.41, "resistivity_times_mean_free_path_along_best_axis_1e-16_ohm_m2": 49.3, "resistivity_times_mean_free_path_along_worst_axis_1e-16_ohm_m2": 69.4, "spin_polarisation_of_current_percent": 54}, "ground_state": {"method": "r²SCAN+rVV10", "program": "dft", "energy_above_hull_meV_per_atom": 19, "magnetic_order": "ferromagnetic"}, "notes_on_the_results": {"notes": ["The plasma frequency is 1.41 eV in the ab plane and 1.17 along c, with a root mean square of 1.34.", "The resistivity times λ is 49.3 × 10⁻¹⁶ Ω m² in the ab plane and 69.4 along c, with a harmonic mean of 54.6.", "The mean plasma frequency is 1.17 eV for the majority spin and 0.65 eV for the minority spin, which add in squares. In these sums the two spins have 0.54 and 0.17 states per eV and atom, with root-mean-square velocities of 1.81 and 1.78 × 10⁵ m/s. With one relaxation time, the current's spin polarisation is 54%, in favour of the majority spin.", "The remaining notes are on the crystal's structure and ground state.", "DFT often gives a metal weak moments that the real one lacks, so this one's may not be real."]}, "run_times": {"this_property": ["r²SCAN+rVV10 single point with band energies, 7 runs (14 atoms, 192 k-points, spin-polarised): from 78 s (bands at 32 k-points) to 4.3 min (bands at 537 k-points) on 16 vCPUs (AMD EPYC), summing to 21 min.", "BoltzTraP2, band interpolation and Boltzmann transport, 4 runs (14 atoms, 18 bands): from 3 s (32 irreducible k-points) to 5 s (537 irreducible k-points) on 4 vCPUs (AMD EPYC), summing to 16 s.", "Together these used 5.6 vCPU-hours."]}}